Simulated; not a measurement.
{"formula": "Ag6SeS2", "space_group": "C2/m", "property": "spin–orbit splittings at the band edges", "method": {"name": "r²SCAN with spin–orbit coupling", "program": "dft", "known_error": "In our tests on 11 semiconductors with no atom heavier than tellurium, r²SCAN's split-off energies were typically 5% under the measured ones (in Carrier and Wei, arXiv:cond-mat/0403409), while its gaps are usually too narrow, and its spin splittings have had only one test against measurement (Sakano et al., arXiv:1205.3005)."}, "notes": ["The bands, and so the gap, were made self-consistent with spin–orbit coupling, with no atom moved.", "The crystal has an inversion, which with time reversal keeps every level twofold, so no band's spins are split.", "Coordinates of k are in the reciprocal axes of the conventional cell.", "The remaining notes are on the crystal's structure and ground state.", "r²SCAN puts Cu's and Ag's filled d levels too high, so such a compound's gap is typically 0.6 to 1.1 eV too narrow, and can close."], "structure": {"cell": {"a": 13.289, "b": 4.308, "c": 8.274, "beta": 116.99}, "sites": [["Ag", "4i", 0.0519, 0, 0.3371], ["Ag", "4i", 0.2924, 0, 0.4231], ["Ag", "4i", 0.3646, 0, 0.8428], ["Se", "2a", 0, 0, 0], ["S", "4i", 0.1536, 0, 0.6705]], "relaxed_in": "r²SCAN", "starting_structure": "a calculated one from the Alexandria database"}, "values": {"r²SCAN_gap_without_the_coupling_eV": 0.18, "r²SCAN_gap_with_the_coupling_eV": 0.17, "valence_top_at": "zone-boundary point k = (1, 0, −0.5)", "conduction_bottom_at": "Γ", "valence_spin_splitting_meV": 0, "valence_spin_splitting_coefficient_α_eV_Å": 0, "conduction_spin_splitting_meV": 0, "conduction_spin_splitting_coefficient_α_eV_Å": 0}, "ground_state": {"method": "r²SCAN", "program": "dft", "energy_above_hull_meV_per_atom": 82, "magnetic_order": "none"}, "notes_on_the_results": {"notes": ["Without the coupling, neither edge is a threefold level that lies clear of the other bands, so no split-off energy is given."]}, "run_times": {"this_property": ["r²SCAN+SOC single point with band energies (9 atoms, 80 k-points, with a search for the band edges over many further k-points): 12 s on 16 vCPUs (AMD EPYC)."]}}